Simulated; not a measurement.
{"formula": "Mg9Sn5", "space_group": "R-3", "property": "band gap", "method": {"name": "HSE06, without phonons or spin–orbit coupling, but for the values that name the coupling", "program": "dft", "known_error": "In our tests HSE06 closed several narrow gaps, of up to 0.3 eV, and an optical one of 0.75 eV. A zero can also be false where the real crystal has a lower symmetry."}, "caution": "The crystal's structure or ground state is in some doubt; see the notes after the results.", "structure": {"cell": {"a": 13.19, "c": 13.382}, "sites": [["Mg", "18f", 0.0729, 0.2385, 0.083], ["Mg", "18f", 0.078, 0.239, 0.4152], ["Mg", "18f", 0.0786, 0.2254, 0.7514], ["Sn", "6c", 0, 0, 0.134], ["Sn", "6c", 0, 0, 0.3646], ["Sn", "18f", 0.0005, 0.3386, 0.2499]], "relaxed_in": "r²SCAN", "starting_structure": "a calculated one from the Materials Project"}, "values": {"band_gap_eV": 0.0, "band_gap_with_spin_orbit_eV": 0.0}, "ground_state": {"method": "r²SCAN", "program": "dft", "energy_above_hull_meV_per_atom": 42, "band_gap_eV": 0.0, "band_gap_with_spin_orbit_eV": 0.0, "magnetic_order": "none"}, "notes_on_the_results": {"notes": ["The bands touch, cross or nearly do, so any gap is under 0.05 eV.", "The band edges aren't followed once the gap has closed, so how far the bands overlap or have crossed is unknown.", "When HSE06 is made self-consistent with spin–orbit coupling, any gap is still under 0.05 eV.", "The remaining notes are on the crystal's structure and ground state.", "The crystal's relaxation began in space group R3 with 28 atoms in the primitive cell, and ended within 0.03 Å of the higher symmetry of space group R-3.", "The ground state's bands, in r²SCAN, touch or overlap only slightly, and that functional can close a real gap."]}, "run_times": {"this_property": ["HSE06 single point with band energies (28 atoms, 3×3×3 k-mesh, bands at 4 k-points): 62 s on 32 vCPUs (AMD EPYC).", "HSE06+SOC single point with band energies (28 atoms, 3×3×3 k-mesh, bands at 1 k-point): 25 min on 16 vCPUs (Intel Xeon).", "Together these used 7.3 vCPU-hours."]}}